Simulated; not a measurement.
{"material": "R-3m Ti₈C₅(01-12) on Pm-3m YPd₃(110)", "family": "joints between two conductors", "design": {"substrate": "YPd3", "film": "Ti8C5", "fit": 1}, "method": "One abrupt interface between two stoichiometric slabs in vacuum, at 0 K, with the film strained to the substrate. Indices are on the axes of each space group's standard setting. Each crystal was relaxed beforehand in r²SCAN+rVV10 in VASP. The learned potential PET-MAD ranked its faces and endings, and with D3 chose the arrangement, and but for magnetic metals and some other magnets set the film's thinning and inner displacements and each slab's far face, which DFT holds as they are. r²SCAN+rVV10 in our DFT code (PAW, 480 eV, dipole correction) relaxed up to 6 Å on each side of the interface, and the same atoms of each slab alone, for up to three pairs of endings. The values are those of the pair with the highest work of separation less the cost of its two cuts, which is the potential's less what the bare slabs gain in DFT.", "check_against_measurements": {"summary": "The works were compared with published values for 30 pairs. The 6 pairs of solid elements, whose values rest on estimated surface energies, were 0.27 J/m² off (root mean square), but the 24 of a metal on a carbide, nitride or boride, mostly measured as liquid drops and then raised by 28% (the median by which the solid metals' calculated surface energies exceed their liquids' measured surface tensions), were 1.3 J/m² too high on average, and their differences hardly beat predicting none (1.15 against 1.26 J/m²). The work functions of 41 faces, nearly all of elements, were 0.31 eV off, and 0.11 eV too low on average. Works between other compounds, and the distance, are unchecked. About a fifth of the library was added after this comparison: most of its magnets, ordered alloys and semimetals, every crystal of over 24 atoms, and those with Pr, Nd or a noble gas.", "properties": {"work of separation": {"bar": "missed, with an error in a change of 1.18 J/m², against a bar of 0.45 and 1.44 for predicting no change", "least_change_taken_as_resolved": "1.45 J/m²"}, "contact potential": {"bar": "missed, with an error in a change of 0.41 eV, against a bar of 0.30 and 0.82 for predicting no change", "least_change_taken_as_resolved": "0.45 eV"}}}, "warnings": ["Nothing tests how far the two crystals would react in time, or whether this interface could be grown. Other faces, endings or oxygen contents can give very different values."], "substrate": {"formula": "YPd3", "space_group": "Pm-3m", "lattice_lengths_A": [4.083, 4.083, 4.083], "face": "(110)", "cells_in_the_ending": 1, "outer_planes_before_relaxing": "Pd₂, YPd at 1.4 Å, Pd₂ at 2.9 Å", "on_the_relaxed_bare_face": "each element's outermost atom lies at a depth of 0.0 Å for Pd and 1.2 Å for Y", "bare_work_function_eV": 4.46}, "film": {"formula": "Ti8C5", "space_group": "R-3m", "lattice_lengths_A": [6.117, 6.117, 14.826], "face": "(01-12)", "cells_in_the_ending": 1, "outer_planes_before_relaxing": "Ti₄C₂, Ti₄C₃ at 2.2 Å", "on_the_relaxed_bare_face": "each element's outermost atom lies at a depth of 0.0 Å for C and 0.1 Å for Ti", "note": "The lattice lengths are the unstrained crystal's, and the bare levels the strained film's.", "bare_work_function_eV": 3.96}, "fit": "2 cells of Ti₈C₅(01-12) on 3 of YPd₃(110), with [01-1-1] along [1-10], in 70.7 Å² and 126 atoms; the film is strained by +0.1% and −4.9% in the plane and +1.7% along its normal", "values": {"work_of_separation_J_per_m2": 3.56, "shortest_distance_across_A": 2.06, "contact_potential_eV": -0.49}, "standard_errors": {}, "definitions": {"work_of_separation_J_per_m2": "The energy to part the interface into two relaxed slabs, with the film still strained.", "shortest_distance_across_A": "The shortest distance between an atom of the substrate and one of the film.", "contact_potential_eV": "The film's work function less the substrate's, on the bare faces that join."}, "search": ["the learned potential PET-MAD, with D3's dispersion, relaxed 64 placings of 6 pairs of endings, and has a work of separation of 3.82 J/m² for this one", "YPd₃ ends, before relaxing and in one cell of its face, in Pd₂, YPd at 1.4 Å, Pd₂ at 2.9 Å", "Ti₈C₅ ends, before relaxing and in one cell of its face, in Ti₄C₂, Ti₄C₃ at 2.2 Å"], "other_endings": ["in the same DFT with Ti₈C₅ ending in Ti₄C₃, Ti₄C₂ at 2.2 Å, which ranks 0.32 J/m² behind: contact potential −0.39 eV and work of separation 3.25 J/m², with a bare work function of 4.06 eV for Ti₈C₅ and C–Pd nearest across (its joined cell's furthest atom, of Pd, moved 0.34 Å)", "in the same DFT with YPd₃ ending in Pd, YPd at 1.4 Å, Pd₂ at 2.9 Å (the cut goes through a plane of Pd₂, and leaves it partly filled, with Pd), which ranks 0.54 J/m² behind: contact potential +0.06 eV and work of separation 3.09 J/m², with a bare work function of 3.90 eV for YPd₃ and Ti–Pd nearest across (its joined cell's furthest atom, of Pd, moved 0.96 Å)"], "bonding": "shortest distance across 2.06 Å (C–Pd, the film's atom first); contacts within 1.17 times their covalent radii and 0.7 Å of both atoms' shortest: C–Pd 4.2 per nm² at 2.06–2.15 Å, Ti–Pd 24.0 per nm² at 2.51–3.44 Å, Ti–Y 1.4 per nm² at 3.48 Å", "structure": {"cell_A": [[0.0, 5.774, 0.0], [-12.249, 0.0, 0.0], [0.0, 0.0, 36.0]], "symbols": "Y Pd Pd Pd Y Pd Pd Pd Y Pd Pd Pd Y Pd Pd Pd Y Pd Pd Pd Y Pd Pd Pd Y Pd Pd Pd Y Pd Pd Pd Y Pd Pd Pd Y Pd Pd Pd Y Pd Pd Pd Y Pd Pd Pd Ti Ti C C C Ti Ti Ti Ti C C Ti Ti Ti Ti C C C Ti Ti Ti Ti C C Ti Ti Ti Ti C C C Ti Ti Ti Ti C C Ti Ti Ti Ti C C C Ti Ti Ti Ti C C Ti Ti Ti Ti C C C Ti Ti Ti Ti C C Ti Ti Ti Ti C C C Ti Ti Ti Ti C C Ti Ti", "substrate_atoms": 48, "positions_from_the_learned_potential_A": [[-8.17, 0.01, 6.57], [-8.16, 2.89, 6.63], [-6.12, 1.43, 7.89], [-6.12, 4.35, 7.89], [-8.17, 2.89, 9.41], [-8.16, 0.0, 9.35], [-6.12, 4.33, 10.83], [-6.12, 1.44, 10.83], [-8.22, 5.77, 12.26], [-8.21, 2.88, 12.24], [-6.14, 1.44, 13.62], [-6.13, 4.34, 13.61], [-8.07, 2.88, 15.05], [-8.03, 0.05, 15.13], [-6.06, 4.39, 16.38], [-6.03, 1.41, 16.65], [-4.08, 0.01, 6.57], [-4.08, 2.89, 6.63], [-2.04, 1.43, 7.89], [-2.04, 4.35, 7.89], [-4.08, 2.89, 9.41], [-4.08, 0.0, 9.35], [-2.04, 4.33, 10.83], [-2.04, 1.44, 10.83], [-4.04, 0.0, 12.24], [-4.05, 2.89, 12.21], [-1.99, 1.43, 13.78], [-1.99, 4.32, 13.72], [-4.15, 2.86, 14.96], [-4.17, 0.03, 15.03], [-2.36, 4.37, 16.41], [-2.38, 1.39, 16.61], [-12.25, 0.01, 6.57], [-12.25, 2.89, 6.63], [-10.21, 1.43, 7.89], [-10.21, 4.35, 7.89], [-0.0, 2.89, 9.41], [-12.25, 0.0, 9.35], [-10.21, 4.33, 10.83], [-10.21, 1.44, 10.83], [-12.24, 0.0, 12.35], [-12.24, 2.88, 12.33], [-10.25, 1.44, 13.79], [-10.25, 4.31, 13.74], [-0.03, 2.89, 15.38], [-0.02, 0.03, 15.49], [-9.96, 4.37, 16.41], [-9.95, 1.36, 16.58], [-3.08, 1.4, 29.31], [-6.04, 1.4, 29.31], [-4.56, 5.72, 29.43], [-7.62, 2.79, 29.42], [-4.56, 2.81, 29.35], [-6.04, 4.23, 29.23], [-3.08, 4.23, 29.23], [-4.56, 2.85, 27.19], [-4.56, 5.69, 27.14], [-6.09, 4.26, 27.17], [-3.03, 4.26, 27.17], [-7.62, 2.84, 27.16], [-7.62, 5.68, 27.12], [-6.12, 4.3, 25.07], [-3.0, 4.29, 25.07], [-7.62, 2.83, 25.0], [-4.56, 5.72, 24.99], [-7.62, 5.72, 24.98], [-2.99, 1.36, 24.9], [-6.12, 1.38, 24.9], [-7.61, 5.76, 22.87], [-7.61, 2.82, 22.79], [-3.03, 1.4, 22.81], [-6.09, 1.4, 22.79], [-4.56, 5.76, 22.8], [-4.56, 2.82, 22.71], [-3.06, 1.44, 20.72], [-6.06, 1.42, 20.68], [-4.56, 5.75, 20.58], [-7.61, 2.85, 20.58], [-4.56, 2.85, 20.57], [-6.05, 4.29, 20.51], [-3.06, 4.29, 20.56], [-4.52, 2.94, 18.43], [-4.5, 5.74, 18.46], [-6.12, 4.36, 18.46], [-2.98, 4.34, 18.47], [-7.63, 2.9, 18.5], [-7.74, 5.71, 18.06], [-9.2, 1.4, 29.31], [-12.16, 1.4, 29.31], [-10.68, 5.72, 29.43], [-1.49, 2.79, 29.42], [-10.68, 2.81, 29.35], [-12.17, 4.23, 29.23], [-9.2, 4.23, 29.23], [-10.68, 2.85, 27.19], [-10.68, 5.69, 27.14], [-12.21, 4.26, 27.17], [-9.15, 4.26, 27.17], [-1.5, 2.84, 27.16], [-1.5, 5.68, 27.12], [-12.25, 4.3, 25.07], [-9.12, 4.29, 25.07], [-1.5, 2.83, 25.0], [-10.68, 5.72, 24.99], [-1.49, 5.72, 24.98], [-9.12, 1.36, 24.9], [-12.24, 1.38, 24.9], [-1.5, 5.76, 22.88], [-1.5, 2.82, 22.82], [-9.14, 1.4, 22.81], [-12.21, 1.39, 22.83], [-10.68, 5.75, 22.82], [-10.67, 2.81, 22.75], [-9.17, 1.42, 20.72], [-12.19, 1.42, 20.74], [-10.68, 5.73, 20.65], [-1.5, 2.86, 20.67], [-10.67, 2.84, 20.65], [-12.18, 4.27, 20.6], [-9.18, 4.28, 20.55], [-10.71, 2.87, 18.56], [-10.75, 5.7, 18.58], [-12.21, 4.25, 18.4], [-9.17, 4.3, 18.45], [-1.48, 2.88, 18.61], [-1.39, 5.71, 18.42]], "relaxed_positions_A": [[-8.17, 0.01, 6.57], [-8.16, 2.89, 6.63], [-6.12, 1.43, 7.89], [-6.12, 4.35, 7.89], [-8.17, 2.89, 9.41], [-8.16, 0.0, 9.35], [-6.12, 4.33, 10.83], [-6.12, 1.44, 10.83], [-8.21, 5.77, 12.24], [-8.2, 2.88, 12.25], [-6.14, 1.43, 13.64], [-6.13, 4.32, 13.62], [-8.08, 2.86, 15.04], [-8.04, 0.03, 15.13], [-6.06, 4.39, 16.4], [-6.03, 1.42, 16.67], [-4.08, 0.01, 6.57], [-4.08, 2.89, 6.63], [-2.04, 1.43, 7.89], [-2.04, 4.35, 7.89], [-4.08, 2.89, 9.41], [-4.08, 0.0, 9.35], [-2.04, 4.33, 10.83], [-2.04, 1.44, 10.83], [-4.05, -0.0, 12.23], [-4.05, 2.88, 12.22], [-1.99, 1.42, 13.79], [-2.0, 4.32, 13.74], [-4.14, 2.85, 14.96], [-4.17, 0.03, 15.04], [-2.38, 4.36, 16.44], [-2.36, 1.39, 16.62], [-12.25, 0.01, 6.57], [-12.25, 2.89, 6.63], [-10.21, 1.43, 7.89], [-10.21, 4.35, 7.89], [-0.0, 2.89, 9.41], [-12.25, 0.0, 9.35], [-10.21, 4.33, 10.83], [-10.21, 1.44, 10.83], [-12.24, -0.0, 12.34], [-12.24, 2.88, 12.34], [-10.24, 1.43, 13.81], [-10.24, 4.31, 13.76], [-0.03, 2.91, 15.35], [-0.02, 0.03, 15.51], [-9.93, 4.37, 16.45], [-9.97, 1.37, 16.59], [-3.08, 1.37, 29.33], [-6.04, 1.37, 29.33], [-4.56, 5.69, 29.45], [-7.62, 2.77, 29.45], [-4.56, 2.78, 29.37], [-6.04, 4.2, 29.26], [-3.08, 4.2, 29.26], [-4.56, 2.82, 27.22], [-4.56, 5.66, 27.16], [-6.09, 4.24, 27.2], [-3.03, 4.23, 27.2], [-7.62, 2.81, 27.18], [-7.62, 5.65, 27.14], [-6.12, 4.27, 25.1], [-3.0, 4.26, 25.1], [-7.62, 2.8, 25.02], [-4.56, 5.69, 25.01], [-7.62, 5.69, 25.0], [-2.99, 1.34, 24.92], [-6.12, 1.35, 24.92], [-7.61, 5.74, 22.89], [-7.62, 2.8, 22.81], [-3.04, 1.39, 22.82], [-6.09, 1.39, 22.81], [-4.56, 5.76, 22.81], [-4.57, 2.82, 22.73], [-3.05, 1.44, 20.72], [-6.07, 1.44, 20.69], [-4.56, 5.76, 20.58], [-7.62, 2.87, 20.6], [-4.56, 2.87, 20.59], [-6.05, 4.3, 20.52], [-3.06, 4.29, 20.57], [-4.52, 2.95, 18.43], [-4.5, 5.77, 18.46], [-6.12, 4.36, 18.46], [-2.97, 4.36, 18.47], [-7.64, 2.91, 18.49], [-7.74, 5.72, 18.03], [-9.2, 1.37, 29.33], [-12.16, 1.37, 29.33], [-10.68, 5.69, 29.45], [-1.5, 2.77, 29.45], [-10.68, 2.78, 29.37], [-12.17, 4.2, 29.26], [-9.2, 4.2, 29.26], [-10.68, 2.82, 27.22], [-10.68, 5.66, 27.16], [-12.22, 4.24, 27.2], [-9.15, 4.23, 27.2], [-1.5, 2.81, 27.18], [-1.5, 5.65, 27.14], [-12.25, 4.27, 25.1], [-9.12, 4.26, 25.1], [-1.5, 2.8, 25.02], [-10.68, 5.69, 25.01], [-1.49, 5.69, 25.0], [-9.12, 1.34, 24.92], [-12.24, 1.35, 24.92], [-1.5, 5.73, 22.89], [-1.5, 2.79, 22.84], [-9.14, 1.38, 22.83], [-12.21, 1.38, 22.84], [-10.68, 5.75, 22.83], [-10.68, 2.81, 22.77], [-9.17, 1.42, 20.73], [-12.19, 1.42, 20.75], [-10.68, 5.73, 20.67], [-1.5, 2.87, 20.68], [-10.67, 2.84, 20.68], [-12.17, 4.26, 20.63], [-9.2, 4.27, 20.57], [-10.71, 2.86, 18.55], [-10.75, 5.72, 18.58], [-12.21, 4.26, 18.42], [-9.17, 4.31, 18.46], [-1.48, 2.87, 18.6], [-1.39, 5.72, 18.42]], "largest_force_eV_per_A": 0.014}, "run_times": ["structure search with the learned potential PET-MAD and D3 (126 atoms): 302 s on 16 vCPUs (AMD EPYC).", "r²SCAN+rVV10 relaxation of a slab in our DFT code, 7 runs (48 to 126 atoms): 31 to 752 s each on 16 vCPUs (AMD EPYC, Intel Xeon).", "r²SCAN+rVV10 single point of a slab in our DFT code, 7 runs (48 to 126 atoms): 42 to 410 s each on 16 vCPUs (AMD EPYC)."]}